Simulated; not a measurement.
{"formula": "Li2YBiS4", "space_group": "P2/m", "property": "Bader charges", "method": {"name": "r²SCAN, with Bader's analysis of the density", "program": "our DFT code", "known_error": "In our tests on over 100 crystals, our DFT code's and VASP's mean charges of an element differed by 0.01 e in the median, and by about 0.3 e at most, in perchlorates, where our DFT code's match a calculation with all the electrons."}, "notes": ["Sites are numbered by element in the order of the structure's list, and are given only where an element's atoms differ by 0.05 e or more.", "A Bader charge is not an oxidation state: in a salt it's usually smaller, and in an alloy it also counts how the atoms share the space.", "Our own script averages the atoms' charges, and gives any maximum of the density on a bond between two like atoms of a non-metal or metalloid to those atoms.", "The values leave out spin–orbit coupling.", "The remaining notes are on the crystal's structure and ground state.", "Without spin–orbit coupling, the gap in r²SCAN of a compound of Pb, Bi or Po can be far wider than the real one, as it is in PbTe and Bi₂Te₃.", "With spin–orbit coupling a gap in r²SCAN is usually too narrow, so it needn't be nearer the real one than the gap without."], "values": {"mean_charges_e": {"Li": 0.91, "Y": 2.02, "Bi": 1.39, "S": -1.31}, "charges_of_unlike_sites_e": {"S1": -1.36, "S2": -1.25}, "mean_basin_volumes_Å3": {"Li": 4.0, "Y": 14.3, "Bi": 20.9, "S": 31.3}}, "structure": {"cell": {"a": 6.647, "b": 3.932, "c": 6.859, "beta": 110.25}, "sites": [["Li", "1a", 0, 0, 0], ["Li", "1f", 0, 0.5, 0.5], ["Y", "1e", 0.5, 0.5, 0], ["Bi", "1g", 0.5, 0, 0.5], ["S", "2m", 0.2487, 0, 0.7541], ["S", "2n", 0.2422, 0.5, 0.2394]], "relaxed_in": "r²SCAN", "starting_structure": "a calculated one from the Alexandria database"}, "ground_state": {"method": "r²SCAN", "program": "our DFT code", "energy_above_hull_meV_per_atom": 3, "magnetic_order": "none"}, "run_times": {"this_property": ["Our DFT code, r²SCAN single point with Bader charges (8 atoms, 240 k-points): 23 s on 4 vCPUs (Intel Xeon)."]}}